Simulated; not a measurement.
{"formula": "VCrGaC", "space_group": "P-3m1", "property": "plasma frequency and Fermi velocity", "method": {"name": "r²SCAN", "program": "The DFT code and BoltzTraP2 26.3.1", "known_error": "In our tests on 28 metals, its plasma frequencies missed the measured ones by 13% in the median and were mostly too high, most of all in the magnets Fe and FeSn, at 1.7 and 2.6 times the measured."}, "notes": ["BoltzTraP2 interpolated the bands from 1122 irreducible k-points. The sums over the Fermi surface are at 300 K, without spin–orbit coupling, averaged over magnetic domains. The plasma frequency is Drude's, unscreened. All electrons are taken to have one mean free path λ, which isn't calculated. Correlations that make electrons heavier are left out.", "These are the figures of the magnetic order that is given, and can change much with that order.", "The remaining notes are on the crystal's structure and ground state.", "r²SCAN puts the magnetic metals Cr, Fe and Co too low in energy beside many of their compounds, so one that has been made can seem unstable, most of all where that element is among its competing phases.", "r²SCAN can give a metal moments that are too large, or that the real one lacks, and can choose the wrong order."], "caution": "The crystal's structure or ground state is in some doubt; see the notes after the results.", "structure": {"cell": {"a": 2.898, "c": 12.884}, "sites": [["V", "2d", "1/3", "2/3", 0.0862], ["Cr", "2d", "1/3", "2/3", 0.4126], ["Ga", "2d", "1/3", "2/3", 0.7498], ["C", "1a", 0, 0, 0], ["C", "1b", 0, 0, 0.5]], "relaxed_in": "r²SCAN", "starting_structure": "a calculated one from the Open Quantum Materials Database"}, "values": {"plasma_frequency_eV": 1.9, "rms_fermi_velocity_1e5_m_per_s": 1.76, "resistivity_times_mean_free_path_1e-16_ohm_m2": 26.5, "lowest_plasma_frequency_eV": 1.08, "highest_plasma_frequency_eV": 2.2, "resistivity_times_mean_free_path_along_best_axis_1e-16_ohm_m2": 20.0, "resistivity_times_mean_free_path_along_worst_axis_1e-16_ohm_m2": 75.8}, "ground_state": {"method": "r²SCAN", "program": "dft", "energy_above_hull_meV_per_atom": 32, "magnetic_order": "antiferromagnetic"}, "notes_on_the_results": {"notes": ["The plasma frequency is 2.20 eV in the ab plane and 1.08 along c, with a root mean square of 1.90. On their own k-mesh, these sums have 0.53 states per eV and atom at the Fermi level.", "The resistivity times λ is 20.0 × 10⁻¹⁶ Ω m² in the ab plane and 75.8 along c, with a harmonic mean of 26.5.", "The remaining notes are on the crystal's structure and ground state.", "In its magnetic order, a distortion strains the crystal by up to 0.4% and shifts atoms by up to 0.05 Å, which is averaged out in the structure that is given."]}, "run_times": {"this_property": ["r²SCAN single point with band energies, 10 runs (32 atoms, 240 k-points, spin-polarised): from 1.9 min (bands at 63 k-points) to 4.3 min (bands at 320 k-points) on 16 vCPUs (AMD EPYC), summing to 32 min.", "BoltzTraP2, band interpolation and Boltzmann transport, 4 runs (32 atoms): from 5 s (26 bands, 63 irreducible k-points) to 15 s (28 bands, 1,122 irreducible k-points) on 4 vCPUs (Intel Xeon), summing to 33 s.", "Together these used 8.6 vCPU-hours."]}}